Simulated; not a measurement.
{"formula": "Mg6Co16Si7", "space_group": "Fm-3m", "property": "Bader charges", "method": {"name": "r²SCAN, with Bader's analysis of the density", "program": "our DFT code", "known_error": "In our tests on over 100 crystals, our DFT code's and VASP's mean charges of an element differed by 0.01 e in the median, and by about 0.3 e at most, in perchlorates, where our DFT code's match a calculation with all the electrons."}, "notes": ["Sites are numbered by element in the order of the structure's list, and are given only where an element's atoms differ by 0.05 e or more.", "A Bader charge is not an oxidation state: in a salt it's usually smaller, and in an alloy it also counts how the atoms share the space.", "Our own script averages the atoms' charges, and gives any maximum of the density on a bond between two like atoms of a non-metal or metalloid to those atoms.", "Electrons between the atoms, as in an electride, count as an atom's unless the density has a maximum there.", "The remaining notes are on the crystal's structure and ground state.", "r²SCAN puts the magnetic metals Cr, Fe and Co too low in energy beside many of their compounds, so one that has been made can seem unstable, most of all where that element is among its competing phases.", "r²SCAN can give a metal moments that are too large, or that the real one lacks, and can choose the wrong order."], "structure": {"cell": {"a": 11.232}, "sites": [["Mg", "24e", 0.2961, 0, 0], ["Co", "32f", 0.1182, 0.1182, 0.1182], ["Co", "32f", 0.3267, 0.3267, 0.3267], ["Si", "4a", 0, 0, 0], ["Si", "24d", 0, 0.25, 0.25]], "relaxed_in": "r²SCAN", "starting_structure": "a guess, made by putting other elements into another crystal's structure, and relaxing or resizing it with learned potentials"}, "values": {"mean_charges_e": {"Mg": 1.59, "Co": -0.54, "Si": -0.12}, "charges_of_unlike_sites_e": {"Co1": -0.35, "Co2": -0.73, "Si1": 0.16, "Si2": -0.17}, "mean_basin_volumes_Å3": {"Mg": 5.8, "Co": 13.9, "Si": 13.9}}, "ground_state": {"method": "r²SCAN", "program": "our DFT code", "energy_above_hull_meV_per_atom": 6, "magnetic_order": "antiferromagnetic"}, "run_times": {"this_property": ["Our DFT code, r²SCAN single point with Bader charges (29 atoms, 7×7×7 k-mesh, spin-polarised): 2.3 min on 16 vCPUs (Intel Xeon)."]}}